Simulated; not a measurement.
{"formula": "Ag2CuFeF7", "space_group": "C2/c", "property": "surface energy and band edges", "of": {"face": "(0 0 1)", "terminations": ["half a plane of F, with F at 0.63 Å and F at 0.97 Å beneath it as cut", "half a plane of F, with F at 0.63 Å and F at 0.97 Å beneath it as cut"]}, "method": {"name": "r²SCAN+U (U = 2.5 eV on Fe) on a slab, with HSE06 for the band edges that are marked so", "program": "dft", "known_error": "Magnets with a gap are untested, and on ten faces of other crystals ionisation energies were on average 0.8 eV too low in r²SCAN and 0.4 eV off in HSE06, and up to 1.7 and 1.1 too low. No slab in those tests had a U."}, "notes": ["The slab was started in the crystal's magnetic order, and no other was tried at the face.", "The band edges are the crystal's own, and leave out the face's states in the gap, which either side may hold.", "The moments are sizes, for each element's outermost atoms, however deep those lie. Each is within a sphere whose radius is about 0.4 of its atom's shortest bond, so a change in that bond at the face changes the value by that alone.", "The cut leaves half of one plane on each side, and a face that ends in a whole plane can have very different values.", "The cut breaks 8.5 Ag–F (2.64 to 2.66 Å), 4.3 Cu–F (2.25 Å) and 2.1 Fe–F (1.96 Å) bonds per nm², for the two new faces together.", "The slab's two sides end in the same planes, but their atoms may lie differently, so its energy and stress are their means, and any pair of numbers has one for each.", "With a U, the d or f electrons at a face may have several states, and no other was sought.", "The slab is bare and stoichiometric. A learned potential (PET-OMat) chose its cut and starting positions, from which r²SCAN+U relaxed it, with its middle held. A reconstruction may have been missed.", "The remaining notes are on the crystal's structure and ground state.", "r²SCAN+U can choose the wrong magnetic order, or give one to a crystal that really has none."], "caution": "Some of these results are doubtful; see the notes after them.", "structure": {"cell": {"a": 12.566, "b": 7.474, "c": 7.552, "beta": 124.05}, "sites": [["Ag", "4a", 0, 0, 0], ["Ag", "4c", 0.25, 0.25, 0], ["Cu", "4d", 0.25, 0.25, 0.5], ["Fe", "4b", 0, 0.5, 0], ["F", "4e", 0, 0.5697, 0.25], ["F", "8f", 0.1156, 0.3073, 0.149], ["F", "8f", 0.1419, 0.3364, 0.5943], ["F", "8f", 0.1577, 0.0316, 0.4231]], "relaxed_in": "r²SCAN+U (U = 2.5 eV on Fe)", "starting_structure": "a guess, made by putting other elements into another crystal's structure, and relaxing or resizing it with learned potentials", "slab": {"atoms": 132, "thickness_A": 18.8, "surface_cell": {"a": 7.31, "b": 12.85, "gamma": 88.5}}}, "values": {"mean_surface_energy_J_per_m2": 0.36, "ionisation_energy_eV": [6.85, 6.78], "electron_affinity_eV": [5.49, 5.42], "ionisation_energy_hse06_eV": [7.88, 7.8], "electron_affinity_hse06_eV": [4.78, 4.71], "filled_surface_states_above_valence_top_eV": 0.19, "empty_surface_states_below_conduction_bottom_eV": 0.16, "mean_tensile_surface_stress_averaged_over_directions_N_per_m": 0.6, "outer_atoms_move_out_from_slab_middle_A": [{"F": -0.15}, {"F": -0.15}], "moment_within_spheres_of_topmost_atoms_μB": [{"Fe": 3.94, "Cu": 0.73}, {"Fe": 3.95, "Cu": 0.73}], "their_moment_within_spheres_in_the_crystal_μB": [{"Fe": 4.03, "Cu": 0.75}, {"Fe": 4.03, "Cu": 0.75}]}, "ground_state": {"method": "r²SCAN+U", "program": "dft", "energy_above_hull_meV_per_atom": 7, "magnetic_order": "antiferromagnetic"}, "notes_on_the_results": {"notes": ["Those differ slightly, which adds to the error of any difference between the runs, and can by itself fail a check.", "Relaxing moves F atoms by up to 1.3 Å, so the values are of a face that has rearranged, and may no longer end as it was cut.", "Another cut of this face, which the learned potential puts about as low or lower, wasn't calculated to the end or failed a check.", "The remaining notes are on the crystal's structure and ground state.", "The crystal's relaxation began in space group Imma with 22 atoms in the primitive cell, and didn't keep that symmetry.", "The crystal has moments on Cu, which has no U, and in our tests on such compounds the gap in r²SCAN+U was typically a third of HSE06's."]}, "run_times": {"this_property": ["The learned potential PET-OMat, first guess at the structure, which DFT may not use (22 atoms): 13 s on 4 vCPUs (AMD EPYC).", "The learned potential PET-OMat, screening and relaxations of candidate slabs, 4 runs (at most 96 atoms): from 2.6 min (1 face) to 10 min (12 faces) on 16 vCPUs, summing to 19 min.", "r²SCAN+U single point, 34 runs (spin-polarised): from 8 s (22 atoms, 36 k-points) to 21 min (66 atoms, 64 k-points, cell with vacuum) on 16 vCPUs, summing to 2.6 h.", "r²SCAN+U relaxation in a fixed cell, 8 runs (spin-polarised, cell with vacuum): from 66 s (44 atoms, 9 k-points, 8 steps) to 22 min (132 atoms, 8 k-points, 9 steps) on 16 vCPUs, summing to 54 min.", "r²SCAN+U single point with band energies, 5 runs (spin-polarised): from 16 s (22 atoms, 3×3×3 k-mesh, bands at 1 k-point) to 40 min (132 atoms, 12 k-points, bands at 17 k-points, cell with vacuum) on 16 vCPUs (Intel Xeon), summing to 87 min.", "HSE06 single point with band energies (22 atoms, 3×3×3 k-mesh, bands at 6 k-points, spin-polarised): 2.3 min on 16 vCPUs (Intel Xeon).", "HSE06 single point, 3 runs (spin-polarised, cell with vacuum): from 12 min (44 atoms, 9 k-points) to 32 min (88 atoms, 6 k-points) on 16 vCPUs, summing to 59 min.", "HSE06 single point (44 atoms, 4 k-points, spin-polarised, cell with vacuum): 30 min on 16 vCPUs (AMD EPYC).", "Together these used 108 vCPU-hours.", "These runs were for 7 cuts of its faces together."]}}